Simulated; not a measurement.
{"formula": "BaAuSeF", "space_group": "Cmme", "property": "Seebeck coefficient against doping and temperature", "of": {"carriers": "electrons"}, "method": {"name": "Boltzmann equation at a constant relaxation time, on r²SCAN's bands with spin–orbit coupling", "program": "The DFT code and BoltzTraP2 26.3.1", "known_error": "In our only tests with gaps over 1 eV in r²SCAN, on three oxides and TiCoSb, whose gaps reach 2.2 eV, it fell short of all 14 measured coefficients, typically by a third. Our checks add no k-points between the lines that a note describes, so a value can occasionally be off by several times what they show, above all where many bands cross near an edge, as in a supercell."}, "notes": ["Each mass is that of one parabolic band with as many electrons and the same conductivity or Seebeck coefficient.", "The values without an axis are for grains of all orientations side by side.", "While one sign of carrier conducts, the coefficient depends on how the relaxation time changes with energy, and not on its length. The second set of values has scattering in proportion to the density of states, which in doped crystals missed measurements by more, nearly always falling short, and sometimes had the wrong sign.", "Doping only moves the Fermi level in the static crystal's bands, which is crude at 10²¹ per cm³. Phonon drag and polarons are left out, and whether the crystal can be so doped or so heated isn't calculated.", "The remaining notes are on the crystal's structure and ground state.", "In our tests on compounds of Rh, Ir, Pd, Pt or Au with oxygen or a halogen, the gap in r²SCAN was typically 30 to 50% narrower than HSE06's, which may itself be too wide.", "With spin–orbit coupling a gap in r²SCAN is usually too narrow, so it needn't be nearer the real one than the gap without."], "values": {"net_doping_per_cm3": [1e+18, 1e+19, 1e+20, 1e+21], "seebeck_coefficient_microvolt_per_K": {"300 K": [-451, -257, -107, -40], "600 K": [-565, -369, -192, -81], "900 K": [-642, -445, -258, -113]}, "seebeck_coefficient_with_scattering_by_density_of_states_microvolt_per_K": {"300 K": [-401, -206, -39, 12], "600 K": [-483, -286, -104, 3], "900 K": [-545, -348, -158, -18]}, "seebeck_coefficient_by_axis_microvolt_per_K": {"a": {"300 K": [-443, -250, -102, -28], "600 K": [-555, -359, -182, -59], "900 K": [-626, -428, -240, -90]}, "b": {"300 K": [-448, -255, -103, -37], "600 K": [-560, -364, -188, -79], "900 K": [-637, -440, -253, -112]}, "c": {"300 K": [-483, -288, -131, -60], "600 K": [-606, -410, -228, -108], "900 K": [-684, -487, -296, -138]}}, "conductivity_over_relaxation_time_1e18_per_ohm_m_s": {"300 K": [0.055, 0.54, 4.9, 29], "600 K": [0.046, 0.46, 4.2, 27], "900 K": [0.036, 0.36, 3.4, 24]}, "conductivity_over_relaxation_time_by_axis_1e18_per_ohm_m_s": {"a": {"300 K": [0.038, 0.38, 3.2, 17], "600 K": [0.03, 0.3, 2.6, 15], "900 K": [0.022, 0.22, 2.0, 12]}, "b": {"300 K": [0.11, 1.1, 9.6, 52], "600 K": [0.09, 0.89, 8.1, 49], "900 K": [0.07, 0.69, 6.4, 43]}, "c": {"300 K": [0.016, 0.16, 1.9, 18], "600 K": [0.018, 0.18, 1.8, 17], "900 K": [0.017, 0.17, 1.7, 15]}}, "undoped_seebeck_coefficient_microvolt_per_K": {"900 K": 105}, "undoped_seebeck_coefficient_with_scattering_by_density_of_states_microvolt_per_K": {"900 K": 298}, "undoped_seebeck_coefficient_by_axis_microvolt_per_K": {"a": {"900 K": 641}, "b": {"900 K": -113}, "c": {"900 K": -1257}}, "undoped_conductivity_over_relaxation_time_1e18_per_ohm_m_s": {"900 K": 8.2e-05}, "undoped_conductivity_over_relaxation_time_by_axis_1e18_per_ohm_m_s": {"a": {"900 K": 9.8e-05}, "b": {"900 K": 0.00013}, "c": {"900 K": 1.8e-05}}, "undoped_carriers_of_each_sign_per_cm3": {"900 K": 1000000000000000.0}, "fermi_level_above_the_conduction_band_bottom_eV": {"300 K": [-0.07, -0.01, 0.09, 0.3], "600 K": [-0.21, -0.09, 0.05, 0.27], "900 K": [-0.38, -0.2, -0.01, 0.24]}, "conductivity_mass_in_electron_masses": {"300 K": [0.51, 0.52, 0.57, 0.98], "600 K": [0.61, 0.62, 0.67, 1.1], "900 K": [0.78, 0.78, 0.83, 1.2]}, "seebeck_mass_in_electron_masses": {"300 K": [0.72, 0.72, 0.84, 1.3], "600 K": [0.87, 0.88, 0.97, 1.4], "900 K": [1.1, 1.1, 1.1, 1.4]}, "highest_power_factor_over_relaxation_time_1e10_W_per_m_K2_s": {"300 K": 5.8, "600 K": 18, "900 K": 32}, "doping_at_that_power_factor_per_cm3": {"300 K": 2e+20, "600 K": 4e+20, "900 K": 6e+20}, "seebeck_coefficient_at_that_power_factor_microvolt_per_K": {"300 K": -82, "600 K": -114, "900 K": -142}, "with_a_coefficient_of_at_least_100_microvolt_per_K": {"highest_power_factor_over_relaxation_time_1e10_W_per_m_K2_s": {"300 K": 5.7}, "doping_at_that_power_factor_per_cm3": {"300 K": 1e+20}, "seebeck_coefficient_at_that_power_factor_microvolt_per_K": {"300 K": -100}}, "gap_of_these_bands_eV": 1.82}, "structure": {"cell": {"a": 6.34, "b": 6.42, "c": 9.298}, "sites": [["Ba", "4g", 0, 0.25, 0.3456], ["Au", "4c", 0, 0, 0], ["Se", "4g", 0, 0.25, 0.7991], ["F", "4b", 0.25, 0, 0.5]], "relaxed_in": "r²SCAN", "starting_structure": "a guess, made by putting other elements into another crystal's structure, and relaxing or resizing it with learned potentials"}, "ground_state": {"method": "r²SCAN", "program": "dft", "energy_above_hull_meV_per_atom": 0, "magnetic_order": "none"}, "notes_on_the_results": {"notes": ["The bands have a gap of 1.82 eV, against a gap of 1.99 eV without spin–orbit coupling.", "Within 0.3 eV of their bottom, the conduction bands have minima at Γ (one valley) and at the zone-boundary point k = (0, 1, 0) (one valley, 0.10 eV higher). Here k is in the reciprocal axes of the conventional cell. Valleys with a barrier of under 15 meV between them count as one. Where two bands cross, the interpolation can make the crossing look like a valley.", "The sums count the calculated bands' states within 1.2 eV of the band edges, with BoltzTraP2's limit on the Fermi function's argument (fd._FD_XMAX) set to 60. For the second set, our script finds the mean squared velocity at each energy in bins of 0.005 meV, on up to eight randomly shifted k-meshes.", "BoltzTraP2 interpolated the bands from 387 k-points that symmetry leaves distinct, and misses further points near the edges by about 1 meV. The crystal's lattice planes lie up to 9.3 Å apart, so each k-point near a band edge was put on a line of 12 across the zone, at right angles to those planes. As a check, the sums were repeated with lines of half as many, and with a Fourier series that is smoother from one line to the next, each time with other random shifts. That changes the given tables of Seebeck coefficients and conductivities by 1% or less, with a coefficient's size taken as at least 86 μV/K and at most 500.", "The undoped values hang on the gap, and the coefficient above all on the assumption that electrons and holes have the same relaxation time. At 900 K they hold only for a perfect crystal, since a real one's defects can outnumber so few carriers. At 300 and 600 K so few carriers cross the gap that they aren't given.", "The highest power factor is sought among the dopings of 10¹⁷ to 10²¹ per cm³ that give the coefficient the carriers' own sign, and leave the Fermi level within 0.5 eV of the gap. At 300 K its coefficient is under 100 μV/K in size, so the carriers' own conduction of heat would leave a poor thermoelectric."]}, "run_times": {"this_property": ["r²SCAN+SOC single point with band energies, 3 runs (8 atoms, 48 k-points): from 12 s (bands at 42 k-points) to 17 s (bands at 65 k-points) on 16 vCPUs (AMD EPYC), summing to 45 s.", "r²SCAN+SOC single point with band energies (8 atoms, 48 k-points, bands at 218 k-points): 4.5 min on 4 vCPUs (Intel Xeon).", "BoltzTraP2, band interpolation and Boltzmann transport, 3 runs (8 atoms, 5 bands): from 11 s (240 irreducible k-points) to 12 s (387 irreducible k-points) on 4 vCPUs (AMD EPYC), summing to 34 s.", "BoltzTraP2, band interpolation and search for valleys (8 atoms, 5 bands, 175 irreducible k-points): 3 s on 4 vCPUs (AMD EPYC).", "Together these used 33 vCPU-minutes."]}}